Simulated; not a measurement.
{"formula": "V2Te2O9", "space_group": "P2_1/c", "property": "band gap", "method": {"name": "HSE06, without phonons or spin–orbit coupling, but for the values that name the coupling", "program": "dft", "known_error": "In our tests on 25 oxides of early transition metals to which it gave 2 to 4 eV, HSE06 missed the measured gap, mostly an edge of absorption, by 0.4 eV on average, and was usually too wide."}, "notes": ["HSE06's band edges were sought on its k-mesh, at points where the ground state's bands lie at or near their edges, and where its own levels pointed to a narrower gap. So a place that symmetry doesn't fix is usually taken from those bands, and is only rough.", "The change that spin–orbit coupling makes to the gap is from HSE06 made self-consistent with it.", "Coordinates of k are in the reciprocal axes of the conventional cell."], "structure": {"cell": {"a": 7.23, "b": 9.583, "c": 10.112, "beta": 93.96}, "sites": [["V", "4e", -0.0012, 0.249, 0.0397], ["V", "4e", 0.2915, 0.537, 0.2645], ["Te", "4e", 0.1377, 0.0205, 0.2881], ["Te", "4e", 0.4565, 0.2207, 0.5623], ["O", "4e", 0.0727, 0.6378, 0.57], ["O", "4e", 0.0611, 0.6394, 0.3058], ["O", "4e", 0.0951, 0.0601, 0.6739], ["O", "4e", 0.1695, 0.1512, 0.4292], ["O", "4e", 0.1906, 0.6417, 0.9498], ["O", "4e", 0.2435, 0.1963, 0.125], ["O", "4e", 0.3472, 0.0422, 0.8983], ["O", "4e", 0.4081, 0.7024, 0.2802], ["O", "4e", 0.4452, 0.0418, 0.6433]], "relaxed_in": "r²SCAN", "starting_structure": "a measured one from the Crystallography Open Database"}, "values": {"band_gap_eV": 3.23, "gap_type": "indirect", "valence_top_at": "near k = (0.5, 0.44, 0)", "conduction_bottom_at": "zone-boundary point k = (0.5, 0, 0)", "least_direct_gap_eV": 3.28, "least_direct_gap_at": "near k = (0.5, 0.39, 0)", "band_gap_with_spin_orbit_eV": 3.22, "least_direct_gap_with_spin_orbit_eV": 3.27}, "measured": ["Measured on Te2V2O9 (Fdd2): band gap 2.0 eV (single crystal, absorption edge).", "Measured on V2Te2O9 (Fdd2): optical gap 2.0 eV (roughly, from the cutoff near 620 nm, at an unstated temperature, by optical transmission, on a single crystal)."], "ground_state": {"method": "r²SCAN", "program": "dft", "energy_above_hull_meV_per_atom": 0, "band_gap_eV": 2.19, "band_gap_with_spin_orbit_eV": 2.19, "magnetic_order": "none"}, "notes_on_the_results": {"notes": ["At their nearest, the two edges' k-points lie 0.29 Å⁻¹ apart."]}, "run_times": {"this_property": ["HSE06 single point with band energies (52 atoms, 16 k-points, bands at 6 k-points): 65 s on 32 vCPUs (AMD EPYC).", "HSE06 single point with band energies (52 atoms, 6 k-points, bands at 3 k-points): 45 s on 16 vCPUs (AMD EPYC).", "HSE06+SOC single point with band energies (52 atoms, 6 k-points, bands at 3 k-points): 3.8 min on 32 vCPUs (AMD EPYC).", "Together these used 2.8 vCPU-hours."]}}